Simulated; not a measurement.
{"formula": "Ni2As", "space_group": "Cmc2_1", "property": "orbital make-up of the electronic states", "method": {"name": "r²SCAN, with Löwdin's projections of the states", "program": "our DFT code", "known_error": "In our tests on 61 crystals, our DFT code and VASP agreed within 0.05 eV on a centre and 1 point on a share nine times in ten, but another choice of orbitals often changes a share by 10 to 60% of itself, and typically moves a centre by 0.1 eV, or by 0.3 for an early metal's d and 0.7 for a metal's p."}, "notes": ["Our DFT code projects the states on free atoms' orbitals, made orthogonal by Löwdin's method, and our own script averages over energy, so counts and shares are approximate.", "A shell's centre is the mean energy of the middle 80% of its filled states, over all its element's atoms, and its marks are the means around their 10% and 90% points. Its count includes its share of the bonds, so a formally empty shell has one too.", "Energies are from the Fermi level, and states are counted down to −12 eV, or −17 for As 4s and As 4p. A shell may have gaps between its marks, so its centre is a mean and needn't be a level. Weight in a distant band can pull a mark far out, and the centre too.", "Densities of states are of both spins, and are converged to about 5%, except beside narrow peaks and in dips. Those at the Fermi level are averaged over about 0.1 eV, so beside a steep edge they take in its tail.", "The rest of the states lies in shells that aren't named, such as most elements' outer s, or in no orbital, as between the atoms. Most metals' empty p shells aren't projected on, so their neighbours' counts and shares take in part of that weight."], "structure": {"cell": {"a": 3.237, "b": 15.127, "c": 5.981}, "sites": [["Ni", "4a", 0, 0.0398, 0], ["Ni", "4a", 0, 0.1697, 0.3877], ["Ni", "4a", 0, 0.3269, 0.5401], ["Ni", "4a", 0, 0.414, 0.1722], ["As", "4a", 0, 0.2018, 0.774], ["As", "4a", 0, 0.4425, 0.7986]], "relaxed_in": "r²SCAN", "starting_structure": "a calculated one, made by putting other elements into a structure from the Materials Project or the Crystallography Open Database and relaxing it with the learned potential PET-OMat"}, "values": {"filled_shells": {"Ni 3d": {"electrons_per_atom": 8.9, "centre_eV": -2.06, "lower_mark_eV": -4.1, "upper_mark_eV": -0.8}, "As 4s": {"electrons_per_atom": 1.6, "centre_eV": -12.54, "lower_mark_eV": -13.9, "upper_mark_eV": -7.4}, "As 4p": {"electrons_per_atom": 3.8, "centre_eV": -5.19, "lower_mark_eV": -7.3, "upper_mark_eV": -1.8}}, "states_at_the_fermi_level_per_eV_per_atom": 0.34, "mean_states_per_eV_per_atom_in_ranges_from_the_fermi_level": {"−1.5 to 0 eV": 1.55, "−0.3 to 0 eV": 0.47, "0 to 0.3 eV": 0.3, "0 to 1.5 eV": 0.4}, "shares_at_the_fermi_level_percent": {"Ni 3d": 68, "As 4p": 22, "As 4s": 4, "the rest": 7}, "states_at_the_fermi_level_per_eV_per_atom_of_its_element": {"Ni 3d": 0.34, "As 4s": 0.038, "As 4p": 0.22}}, "ground_state": {"method": "r²SCAN", "program": "our DFT code", "energy_above_hull_meV_per_atom": 10, "magnetic_order": "none"}, "notes_on_the_results": {"notes": ["Within 1.5 eV of the Fermi level the density of states, per eV and atom and averaged over about 0.1 eV, is highest (3.23) at −1.35 eV. It stays above half of that from −1.73 to −0.88 eV, which reaches beyond those 1.5 eV. Within 1.5 eV of the Fermi level it is lowest (0.28) at +0.25 eV."]}, "run_times": {"this_property": ["Our DFT code, r²SCAN single point with density of states (12 atoms, 726 k-points, 4,851-point k-mesh for the density of states): 2.2 min on 16 vCPUs (AMD EPYC)."]}}